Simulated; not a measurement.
{"formula": "ScVPt2Sn2", "space_group": "Pmn2_1", "property": "surface energy and band edges", "of": {"face": "(0 0 1)", "terminations": ["Pt, with ScVSn2 at 1.51 Å beneath it as cut", "Pt, with ScVSn2 at 1.48 Å beneath it as cut"]}, "method": {"name": "r²SCAN on a slab, with HSE06 for the band edges that are marked so", "program": "dft", "known_error": "Magnets with a gap are untested, and on ten faces of other crystals ionisation energies were on average 0.8 eV too low in r²SCAN and 0.4 eV off in HSE06, and up to 1.7 and 1.1 too low."}, "notes": ["The slab was started in the crystal's magnetic order, and no other was tried at the face.", "The band edges given are the crystal's own.", "The surface stress is rough: in our test on one face of a metal, it went from 0.8 to 1.9 N/m with the mesh and the thickness.", "The moments are sizes, for each element's outermost atoms, however deep those lie. Each is within a sphere whose radius is about 0.4 of its atom's shortest bond, so a change in that bond at the face changes the value by that alone.", "The cut parts a slightly buckled plane of atoms, and a face that ends in the whole plane can have very different values.", "The slab's two sides differ, so its energy and stress are their means, and any pair of numbers is in the order of the terminations.", "The slab's atoms weren't shaken in DFT, so any distortion that orders the orbitals at the face may have been missed. In our tests with a U on six faces whose ions have a choice of orbitals, shaking lowered two surface energies, by 12 and 23%.", "The slab is bare and stoichiometric. A learned potential (PET-OMat) chose its cut and starting positions, from which r²SCAN relaxed it, with its middle held. A reconstruction may have been missed.", "The values leave out spin–orbit coupling.", "The remaining notes are on the crystal's structure and ground state.", "In an intermetallic compound, boride, carbide or silicide of a transition metal, the gap in r²SCAN can be too wide as well as too narrow.", "r²SCAN can choose the wrong magnetic order, or give one to a crystal that really has none."], "caution": "Some of these results are doubtful; see the notes after them.", "values": {"mean_surface_energy_J_per_m2": 1.65, "ionisation_energy_eV": [4.23, 4.4], "electron_affinity_eV": [3.87, 4.03], "ionisation_energy_hse06_eV": [4.1, 4.22], "electron_affinity_hse06_eV": [3.92, 4.03], "work_function_eV": [4.13, 4.3], "mean_tensile_surface_stress_averaged_over_directions_N_per_m": 0.9, "outer_atoms_move_out_from_slab_middle_A": [{"Pt": -0.27}, {"Pt": -0.21}], "moment_within_spheres_of_topmost_atoms_μB": [{"V": 1.78}, {"V": 2.26}], "their_moment_within_spheres_in_the_crystal_μB": [{"V": 1.45}, {"V": 1.45}]}, "structure": {"cell": {"a": 4.424, "b": 8.802, "c": 6.247}, "sites": [["Sc", "2a", 0, 0.1239, 0], ["V", "2a", 0, 0.625, 0.0097], ["Pt", "2a", 0, 0.3842, 0.2646], ["Pt", "2a", 0, 0.8624, 0.2436], ["Sn", "2a", 0, 0.1262, 0.4949], ["Sn", "2a", 0, 0.624, 0.5198]], "relaxed_in": "r²SCAN", "starting_structure": "a calculated one from the Open Quantum Materials Database", "slab": {"atoms": 72, "thickness_A": 18.7, "surface_cell": {"a": 8.8, "b": 8.85, "gamma": 90.0}}}, "ground_state": {"method": "r²SCAN", "program": "dft", "energy_above_hull_meV_per_atom": 0, "magnetic_order": "antiferromagnetic"}, "notes_on_the_results": {"notes": ["The slab has no gap. That may be because its faces have states of their own or charge passes between them, but also because its d or f electrons have filled other orbitals than in the crystal, so all its values are doubtful.", "HSE06 was run on a mesh that is coarse for a slab with no gap, so its band edges are less sure.", "The cut breaks 10.3 Pt–Sn (2.69 to 2.80 Å), 7.7 Sc–Pt (2.73 to 2.83 Å), 5.1 Sc–Sn (3.09 to 3.16 Å), 5.1 V–Sn (3.06 to 3.19 Å) and 2.6 V–Pt (2.65 Å) bonds per nm², for the two new faces together.", "Another cut of this face gives 1.63 J/m², as the mean of its two sides.", "The remaining notes are on the crystal's structure and ground state.", "In its magnetic order, a distortion shifts atoms by up to 0.01 Å, which is averaged out in the structure that is given.", "The ground state's band edges weren't searched for again with spin–orbit coupling, so its gap with that may be too wide."]}, "run_times": {"this_property": ["The learned potential PET-OMat, first guess at the structure, which DFT may not use (24 atoms): 8 s on 4 vCPUs (AMD EPYC).", "The learned potential PET-OMat, screening and relaxations of candidate slabs, 5 runs: from 95 s (at most 96 atoms, 1 face) to 3.7 min (at most 96 atoms, 12 faces) on 16 vCPUs, summing to 11 min.", "r²SCAN relaxation in a fixed cell, 10 runs (spin-polarised, cell with vacuum): from 79 s (48 atoms, 9 k-points, 5 steps) to 24 min (96 atoms, 6 k-points, 5 steps) on 16 vCPUs, summing to 68 min.", "r²SCAN relaxation in a fixed cell, 7 runs (spin-polarised, cell with vacuum): from 9.2 min (72 atoms, 20 k-points, 4 steps) to 30 min (144 atoms, 15 k-points, 6 steps) on 32 vCPUs (Intel Xeon), summing to 1.8 h.", "r²SCAN single point, 25 runs (spin-polarised): from 40 s (48 atoms, 9 k-points, cell with vacuum) to 22 min (72 atoms, 35 k-points, cell with vacuum) on 16 vCPUs (Intel Xeon), summing to 2.9 h.", "r²SCAN single point, 8 runs (spin-polarised, cell with vacuum): from 12 min (144 atoms, 8 k-points) to 27 min (144 atoms, 28 k-points) on 32 vCPUs (Intel Xeon), summing to 2.6 h.", "HSE06 single point with band energies (24 atoms, 20 k-points, bands at 3 k-points, spin-polarised): 2.9 min on 32 vCPUs (Intel Xeon).", "HSE06 single point (24 atoms, 20 k-points, spin-polarised): 39 min on 16 vCPUs (AMD EPYC).", "r²SCAN single point with band energies, 3 runs (spin-polarised): from 38 s (24 atoms, 20 k-points, bands at 1 k-point) to 10 min (72 atoms, 16 k-points, bands at 20 k-points, cell with vacuum) on 16 vCPUs (Intel Xeon), summing to 12 min.", "r²SCAN single point with band energies (96 atoms, 35 k-points, bands at 17 k-points, spin-polarised, cell with vacuum): 18 min on 32 vCPUs (Intel Xeon).", "HSE06 single point, 5 runs (spin-polarised, cell with vacuum): from 10 min (48 atoms, 9 k-points) to 28 min (72 atoms, 6 k-points) on 32 vCPUs (Intel Xeon), summing to 1.7 h.", "Together these used 287 vCPU-hours.", "These runs were for 6 cuts of its faces together."]}}